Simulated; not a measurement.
{"material": "amorphous Si₈₁Al₁₉ oxynitride with 48% N", "nominal_atomic_percent": {"Al": 7.49, "N": 29.07, "O": 31.5, "Si": 31.94}, "how_its_cells_were_made": "The learned potential PET-MAD-S 1.6 cooled 6 melts of about 102 atoms (starting temperature 3600 to 4200 K) at 80 to 91 K/ps, with its pressure corrected to DFT's, to 45% of their starting temperature, and then to 300 K in a few ps. VASP, in r²SCAN+rVV10 without spin, then relaxed each glass's atoms and volume at 0 K. Springs kept the hot anions from pairing. So fast a quench leaves more disorder than a real glass has, and the composition may really crystallise or unmix.", "cell": "Number 5 of 6. One cell's values scatter about the glass's.", "atoms_in_the_cell": {"Al": 8, "N": 30, "O": 33, "Si": 33}, "structure": {"method": "A learned potential's quench, last relaxed in r²SCAN+rVV10 by our DFT code.", "cubic_cell_side_angstrom": 10.524, "positions_angstrom": {"Al": [[2.98, 0.22, 0.56], [0.33, 8.49, 10.13], [3.78, 4.55, 9.51], [10.45, 1.4, 10.36], [9.81, 6.89, 7.55], [7.99, 2.06, 1.31], [1.04, 8.93, 2.23], [1.93, 5.39, 1.87]], "N": [[1.49, 7.13, 9.84], [5.94, 5.64, 2.71], [4.0, 7.24, 4.29], [4.06, 0.63, 9.68], [3.98, 5.27, 7.82], [3.46, 6.82, 1.5], [8.18, 6.25, 6.68], [10.28, 5.29, 5.25], [8.87, 6.18, 2.98], [6.58, 2.26, 10.51], [0.51, 5.52, 7.89], [6.31, 9.95, 10.04], [1.67, 0.8, 4.92], [9.8, 2.23, 3.91], [7.81, 4.1, 4.39], [7.78, 8.89, 5.82], [6.92, 8.13, 8.51], [9.91, 8.45, 1.2], [0.96, 3.15, 6.68], [4.2, 7.73, 9.41], [7.96, 8.86, 2.68], [5.27, 7.5, 6.69], [2.09, 9.18, 0.61], [10.19, 8.7, 7.14], [1.26, 6.92, 2.85], [0.08, 10.45, 2.64], [2.56, 9.2, 3.26], [5.19, 4.89, 0.16], [3.32, 3.03, 5.38], [7.06, 1.69, 2.92]], "O": [[3.74, 9.68, 5.64], [3.43, 3.04, 8.86], [4.61, 2.94, 2.8], [9.35, 7.18, 9.23], [6.11, 10.5, 7.22], [6.16, 9.96, 4.42], [2.35, 5.36, 5.75], [2.47, 1.12, 7.47], [10.17, 5.15, 10.45], [9.97, 2.48, 9.08], [7.69, 4.75, 9.55], [0.42, 4.58, 2.56], [1.86, 2.49, 2.84], [8.88, 3.52, 6.81], [5.83, 7.61, 0.82], [10.27, 0.99, 7.08], [7.62, 4.0, 1.52], [7.97, 6.61, 0.71], [3.02, 4.77, 3.09], [4.85, 0.65, 1.48], [2.18, 4.79, 10.47], [0.05, 10.14, 9.44], [8.75, 0.49, 0.76], [7.54, 1.44, 5.52], [10.11, 7.82, 4.55], [2.86, 7.66, 6.94], [5.07, 5.01, 5.31], [6.6, 7.19, 4.49], [10.01, 2.48, 1.27], [8.38, 0.0, 8.28], [1.77, 1.39, 10.28], [4.2, 0.85, 3.87], [9.59, 10.33, 4.98]], "Si": [[3.94, 8.11, 5.79], [6.89, 10.52, 5.81], [0.26, 2.98, 2.65], [3.02, 10.37, 4.36], [2.88, 7.75, 0.04], [10.41, 6.3, 3.83], [0.96, 4.84, 6.39], [7.58, 5.0, 2.9], [0.97, 5.56, 9.54], [10.07, 2.58, 7.48], [0.13, 0.72, 4.15], [8.03, 2.35, 4.22], [5.32, 6.17, 4.21], [2.11, 2.01, 6.12], [9.18, 9.9, 1.89], [4.05, 6.97, 7.85], [6.96, 9.85, 8.49], [6.63, 3.98, 0.06], [2.91, 1.57, 8.95], [5.53, 0.89, 10.44], [6.97, 7.47, 6.89], [5.32, 1.48, 2.87], [3.73, 4.6, 6.19], [8.66, 7.46, 1.89], [5.79, 8.28, 9.87], [2.89, 7.54, 3.08], [8.77, 5.87, 10.04], [9.92, 10.18, 7.94], [8.67, 4.81, 5.79], [9.55, 8.86, 5.61], [5.12, 6.18, 1.29], [7.12, 8.67, 4.14], [3.2, 3.26, 3.59]]}}, "density": {"method": "The volume that VASP's r²SCAN+rVV10 gave after the learned potential's quench.", "known_error": "It was 4% from the measured density (root mean square) in 45 oxide glasses and dense films.", "g_per_cm3": 2.98}, "thermal_conductivity": {"method": "Calculated by the harmonic theory of Allen and Feldman, in r²SCAN+rVV10 without spin, by our plane-wave PAW DFT code. That relaxed the cell's atoms again at its volume, to 0.003 eV/Å, and found its force constants by perturbation theory, at 500 eV and Γ. They were interpolated to 4×4×4 wavevectors, with the long-ranged forces of the Born charges. A mode's diffusivity sums its couplings to the others by the heat flux, and we gave that sum's delta function a Gaussian's standard deviation of 1.6 meV, which is four spacings of the lower half of the modes. The modes have Bose–Einstein statistics, and the structure is frozen at every temperature. Anharmonicity, the long free paths of sound waves, any electrons' heat and a film's interfaces are left out.", "known_error": "It usually reads low, and it failed its check on films. For about 55 bulk oxide glasses at room temperature, it gave a median 0.8 of the measured value, and 0.65 to 1.1 for eight in ten. About a quarter of those were measured as diffusivities, which we multiplied by our own heat capacities. For 19 oxide and nitride films the median was 0.8 too, but that range was 0.5 to 1.6, and it predicted the changes between one laboratory's films no better than assuming none. In–Zn and In–Ga–Zn oxides read 0.45 to 0.75, and no oxide of Hf or Zr could be checked. Other temperatures are nearly unchecked, and the cold values can be much lower still, as Si₃N₄'s was at 100 K.", "at_300_k_w_per_m_k": 1.22, "along_x_y_and_z_at_300_k_w_per_m_k": [1.21, 1.26, 1.2], "by_temperature_w_per_m_k": {"100 K": 0.459, "150 K": 0.731, "200 K": 0.942, "250 K": 1.1, "300 K": 1.22, "400 K": 1.39, "500 K": 1.49, "600 K": 1.55}}, "dielectric_response": {"method": "Perturbation theory in r²SCAN+rVV10 by our DFT code, on a shifted 2×2×2 mesh, with the ions' part from the harmonic modes at Γ. One soft mode can dominate that part in a cell.", "known_error": "These weren't themselves checked against measurements. In 356 oxide cells both constants were a median 2% above those of a method in VASP, whose static constant erred by about 25% against measured oxides. That one was 1.6 to 1.8 times too high for five of nine films with much La or Zr, and only 0.4 to 0.6 of the four highest measured constants, those of Nb₂O₅, SrTa₂O₆, LaLuO₃ and a bismuth borate.", "electronic_dielectric_constant": 3.31, "static_dielectric_constant": 8.33, "mean_born_charges_e": {"Al": 2.81, "N": -2.26, "O": -1.88, "Si": 3.26}}, "run_times": ["r²SCAN+rVV10 relaxation, perturbation theory with a field and Allen–Feldman sums in our DFT code (104 atoms): 417 s on 16 vCPUs (AMD EPYC)."]}